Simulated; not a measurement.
{"formula": "La4Ni2Ag", "space_group": "Cmcm", "property": "plasma frequency and Fermi velocity", "method": {"name": "r²SCAN", "program": "The DFT code and BoltzTraP2 26.3.1", "known_error": "In our tests on 28 metals, its plasma frequencies missed the measured ones by 13% in the median and were mostly too high, most of all in the magnets Fe and FeSn, at 1.7 and 2.6 times the measured."}, "notes": ["BoltzTraP2 interpolated the bands from 648 irreducible k-points. The sums over the Fermi surface are at 300 K, without spin–orbit coupling. The plasma frequency is Drude's, unscreened. All electrons are taken to have one mean free path λ, which isn't calculated. Correlations that make electrons heavier are left out."], "values": {"plasma_frequency_eV": 2.41, "rms_fermi_velocity_1e5_m_per_s": 2.86, "resistivity_times_mean_free_path_1e-16_ohm_m2": 26.2, "lowest_plasma_frequency_eV": 1.96, "highest_plasma_frequency_eV": 2.81, "resistivity_times_mean_free_path_along_best_axis_1e-16_ohm_m2": 19.7, "resistivity_times_mean_free_path_along_worst_axis_1e-16_ohm_m2": 37.0}, "structure": {"cell": {"a": 4.557, "b": 12.648, "c": 13.692}, "sites": [["La", "4a", 0, 0, 0], ["La", "4c", 0, 0.4372, 0.25], ["La", "8f", 0, 0.2687, 0.6099], ["Ni", "8f", 0, 0.3756, 0.0576], ["Ag", "4c", 0, 0.1208, 0.25]], "relaxed_in": "r²SCAN", "starting_structure": "a calculated one from the Alexandria database"}, "ground_state": {"method": "r²SCAN", "program": "dft", "energy_above_hull_meV_per_atom": 70, "magnetic_order": "none"}, "notes_on_the_results": {"notes": ["The plasma frequency is 2.81 eV along a, 2.39 along c and 1.96 along b, with a root mean square of 2.41. On their own k-mesh, these sums have 0.77 states per eV and atom at the Fermi level.", "The resistivity times λ is 19.7 × 10⁻¹⁶ Ω m² along a, 27.2 along c and 37.0 along b, with a harmonic mean of 26.2."]}, "run_times": {"this_property": ["r²SCAN single point with band energies, 7 runs (14 atoms, 180 k-points): from 31 s (bands at 114 k-points) to 1.9 min (bands at 648 k-points) on 16 vCPUs (Intel Xeon), summing to 7.3 min.", "BoltzTraP2, band interpolation and Boltzmann transport, 4 runs (14 atoms, 12 bands): from 3 s (50 irreducible k-points) to 5 s (648 irreducible k-points) on 4 vCPUs (AMD EPYC), summing to 15 s.", "Together these used 2.0 vCPU-hours."]}}